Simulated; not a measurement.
{"formula": "Ba3Ag2In3", "space_group": "C2/m", "property": "relaxed structure and formation energy", "method": {"name": "r²SCAN", "program": "dft", "known_error": "On alloys and other crystals with few anions or none in our tests, it missed measured formation enthalpies by 0.05 eV per atom and volumes by 1.5% on average. Its competing phases and elements may have used any of our builds. Put on one zero, their energies agreed within 0.13 meV per atom in nine of ten, but about one magnetic run in fifty ended in another state."}, "notes": ["A learned potential took the relaxation's first steps, and DFT finished it. No distortion of lower symmetry was looked for, except any that an order of spins or orbitals brings, so the crystal may be unstable against one.", "The hull is built from a list of measured and predicted phases of these elements, in the same method. Most of those were relaxed by a learned potential and then loosely by DFT, which in a few left the potential's cell as it was.", "In our tests the cohesive energies of 22 transition metals missed by 0.4 eV per atom on average, and a compound carries its elements' errors in proportion.", "The states at the Fermi level are averaged over about 0.1 eV.", "A label such as Ba1 counts that element's sites, in the structure's order.", "The formation energy is relative to bcc Ba, fcc Ag and tetragonal In.", "Our list of phases has no other structure of this formula, so none was compared."], "values": {"formation_energy_eV_per_atom": -0.422, "energy_above_hull_meV_per_atom": 78, "cohesive_energy_eV_per_atom": 2.8, "band_gap_eV": 0.0, "states_at_fermi_level_per_eV_per_atom": 0.65, "unenhanced_sommerfeld_coefficient_mJ_per_K2_per_mol_of_atoms": 1.53, "density_g_per_cm3": 5.96, "volume_Å3_per_atom": 33.88, "magnetic_order": "none", "dimensions_of_bonding": 3, "is_polar": false, "nearest_neighbours_Å": {"Ag–In": 2.81, "Ba–Ag": 3.24, "Ba–In": 3.63}, "neighbours": {"Ba1": "8 In (4 at 3.63 and 4 at 3.84 Å), 4 Ba (2 at 4.06 and 2 at 4.29 Å) and 2 Ag at 4.28 Å", "Ba2": "4 Ag (1 at 3.24, 1 at 3.42 and 2 at 3.66 Å), 7 In at 3.73 to 4.09 Å and 2 Ba at 4.06 and 4.29 Å", "Ag": "3 In (2 at 2.81 and 1 at 2.92 Å), 2 Ag at 2.90 Å and 4 Ba (1 at 3.24, 1 at 3.42 and 2 at 3.66 Å)", "In1": "8 Ba (4 at 3.73 and 4 at 3.84 Å)", "In2": "3 Ag (2 at 2.81 and 1 at 2.92 Å) and 6 Ba (2 at 3.63, 2 at 3.78 and 2 at 3.90 Å)"}, "lowest_mixture_of_other_formulas": [{"formula": "BaAg2", "space_group": "P6/mmm", "share_of_atoms": 0.375, "formation_energy_eV_per_atom": -0.291, "structure_is_from": "the Materials Project"}, {"formula": "BaIn2", "space_group": "Imma", "share_of_atoms": 0.375, "formation_energy_eV_per_atom": -0.655, "structure_is_from": "the Materials Project"}, {"formula": "BaIn", "space_group": "Cmcm", "share_of_atoms": 0.25, "formation_energy_eV_per_atom": -0.579, "structure_is_from": "the Materials Project"}], "energy_above_that_mixture_meV_per_atom": 78}, "structure": {"cell": {"a": 19.343, "b": 4.723, "c": 6.052, "beta": 101.37}, "sites": [["Ba", "2a", 0, 0, 0], ["Ba", "4i", 0.1518, 0, 0.5699], ["Ag", "4i", 0.2252, 0, 0.0995], ["In", "2d", 0, 0.5, 0.5], ["In", "4i", 0.355, 0, 0.9224]], "relaxed_in": "r²SCAN", "before_relaxation": {"source": "a calculated one from the Alexandria database", "space_group": "C2/m", "cell": {"a": 19.609, "b": 4.705, "c": 6.11, "beta": 100.89}, "sites": [["Ba", "2a", 0, 0, 0], ["Ba", "4i", 0.1518, 0, 0.5746], ["Ag", "4i", 0.2264, 0, 0.1078], ["In", "2d", 0, 0.5, 0.5], ["In", "4i", 0.3564, 0, 0.918]]}}, "notes_on_the_results": {"notes": ["The BaAg₂ in the mixture lies 7 meV per atom below a measured form, which is in space group Imma (COD 2009180).", "No lower state came from starting with parallel or opposed spins."]}, "run_times": {"relaxation_and_ground_state": ["The learned potential PET-MAD, first guess at the structure, which DFT may not use (8 atoms): 13 s on 4 vCPUs (Intel Xeon).", "r²SCAN single point, 5 runs (8 atoms): from 10 s (120 k-points, light settings) to 33 s (36 k-points, spin-polarised) on 4 vCPUs (Intel Xeon), summing to 2.0 min.", "r²SCAN single point, 5 runs: from 9 s (8 atoms, 360 k-points) to 43 s (16 atoms, 60 k-points, spin-polarised, light settings) on 16 vCPUs (Intel Xeon), summing to 2.2 min.", "r²SCAN relaxation (8 atoms, 144 k-points, 7 steps): 18 s on 16 vCPUs (Intel Xeon).", "r²SCAN single point with band energies (8 atoms, 196 k-points, bands at 254 k-points): 17 s on 16 vCPUs (Intel Xeon).", "Together these used 53 vCPU-minutes."]}}